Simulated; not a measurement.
{"formula": "Na2Cu2NpSe4", "space_group": "C2/m", "property": "magnetic ground state among collinear orders", "method": {"name": "r²SCAN", "program": "dft", "known_error": "On compounds of Ce, Yb and the actinides in our tests, it told rightly whether a magnet has a net moment or is an antiferromagnet in 29 of 41, and gave moments to 30 of 43 that have no magnetic order."}, "notes": ["The moments are spins alone, and a site's is that within a sphere whose radius is about 0.4 of its atom's shortest bond.", "A label such as Se1 counts that element's sites, in the structure's order.", "The values with spin–orbit coupling rest on a further run, with no atom moved and the spins started along c. All the others leave it out. A small change in an actinide's spin doesn't show that the coupling matters little.", "A partly filled 5f shell has several states in r²SCAN, and a calculation can end in one that is up to 0.1 eV per atom above the lowest, with another gap and another ranking of the magnetic orders.", "The moments on neptunium are the spins alone, without the orbital moment, which opposes the spin and is usually as large or larger. The real moments on neptunium, and their order, may be quite different, or they may vanish.", "The fillings of the 5f orbitals in these states weren't compared, so some of the difference between them may not be a coupling of the spins.", "r²SCAN puts the filled 5f levels of neptunium too high and the empty ones too low, so the real gap may be much wider than r²SCAN's."], "caution": "Some of these results are doubtful; see the notes after them.", "structure": {"cell": {"a": 14.564, "b": 4.007, "c": 7.553, "beta": 113.4}, "sites": [["Na", "4i", 0.1338, 0, 0.5679], ["Cu", "4i", 0.3145, 0, 0.0065], ["Np", "2a", 0, 0, 0], ["Se", "4i", 0.2101, 0, 0.203], ["Se", "4i", 0.4849, 0, 0.2541]], "relaxed_in": "r²SCAN", "starting_structure": "a calculated one from the Open Quantum Materials Database"}, "values": {"magnetic_order": "antiferromagnetic", "kind_of_order_is_decided_in_this_method": true, "net_moment_μB_per_formula_unit": 0.0, "site_moments_μB": {"Np": [3.12, -3.12], "Se1": [0.04, -0.04]}, "with_spin_orbit": {"sizes_of_spin_moments_μB": {"Np": 2.93}}, "without_it_on_the_same_k_points": {"sizes_of_spin_moments_μB": {"Np": 3.12}}, "list_of_orders": [{"order": "the ground state's order (spins opposed in all of the Np–Np pairs at 4.00 Å, all at 7.51 Å and half at 7.56 Å)", "energy_meV_per_magnetic_atom": -129}, {"order": "spins opposed in all of the Np–Np pairs at 4.00 Å, none at 7.51 Å and half at 7.56 Å", "energy_meV_per_magnetic_atom": -127}, {"order": "parallel spins", "energy_meV_per_magnetic_atom": 0}, {"order": "spins opposed in none of the Np–Np pairs at 4.00 Å, all at 7.51 Å and none at 7.56 Å", "energy_meV_per_magnetic_atom": 0.0}]}, "ground_state": {"method": "r²SCAN", "program": "dft", "energy_above_hull_meV_per_atom": 0}, "notes_on_the_results": {"notes": ["By their coarse meshes of k-points, the list's energies can be several meV off.", "Spins are opposed in all of the Np–Np pairs at 4.01 Å. The spins form alternating (1 1 −1) layers, 3.5 Å apart.", "This is the lowest state found from six collinear starts. The list's distances and energies, per Np, are from rougher runs with fewer k-points, on the structure relaxed from parallel spins. With the two compared states relaxed and with the full k-points, this state lies 131 meV per Np below parallel spins. The list leaves out further states, from +3.5 up.", "The ground state's band edges weren't searched for again with spin–orbit coupling, so its gap with that may be too wide."]}}